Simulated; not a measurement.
{"formula": "ScRh4ZnIn2", "space_group": "P4/mmm", "property": "Bader charges", "method": {"name": "r²SCAN, with Bader's analysis of the density", "program": "our DFT code", "known_error": "In our tests on over 100 crystals, our DFT code's and VASP's mean charges of an element differed by 0.01 e in the median, and by about 0.3 e at most, in perchlorates, where our DFT code's match a calculation with all the electrons."}, "notes": ["Sites are numbered by element in the order of the structure's list, and are given only where an element's atoms differ by 0.05 e or more.", "A Bader charge is not an oxidation state: in a salt it's usually smaller, and in an alloy it also counts how the atoms share the space.", "Our own script averages the atoms' charges, and gives any maximum of the density on a bond between two like atoms of a non-metal or metalloid to those atoms.", "Electrons between the atoms, as in an electride, count as an atom's unless the density has a maximum there."], "values": {"mean_charges_e": {"Sc": 1.6, "Rh": -0.79, "Zn": 0.43, "In": 0.57}, "charges_of_unlike_sites_e": {"In1": 0.63, "In2": 0.51}, "mean_basin_volumes_Å3": {"Sc": 9.7, "Rh": 18.4, "Zn": 11.6, "In": 14.9}}, "structure": {"cell": {"a": 4.442, "c": 6.321}, "sites": [["Sc", "1a", 0, 0, 0], ["Rh", "4i", 0, 0.5, 0.2581], ["Zn", "1d", 0.5, 0.5, 0.5], ["In", "1b", 0, 0, 0.5], ["In", "1c", 0.5, 0.5, 0]], "relaxed_in": "r²SCAN", "starting_structure": "a calculated one from the Open Quantum Materials Database"}, "ground_state": {"method": "r²SCAN", "program": "our DFT code", "energy_above_hull_meV_per_atom": 0, "magnetic_order": "none"}, "run_times": {"this_property": ["Our DFT code, r²SCAN single point with Bader charges (8 atoms, 720 k-points): 26 s on 4 vCPUs (AMD EPYC)."]}}